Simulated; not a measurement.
{"step": "OH* → H* + O*", "covered_by": "I*, 6 in the cell, or 5.9 a nm²", "face": "Ru(0001)", "about": "Part of a network of reactions for the thermal atomic layer deposition of Ru on itself. The slab was cut from the crystal at rev-vdW-DF2's lattice (a = 2.711, c = 4.276 Å), and is 6.4 Å thick, with its lowest 50% of atoms held. In rev-vdW-DF2's tests of this slab with Cl, CO and an adatom, a finer k-mesh than the energies' moved an energy of adsorption by up to 0.01 eV (0.5%), a wider cell (where the site was the same) by 0.01 eV (0.6%), and more held layers by 0.07 eV (3.3%), where the percentages are of those energies' mean size.", "method": "Plane-wave PAW DFT in our DFT code. rev-vdW-DF2 made the structures and vibrations, from starts that learned potentials proposed, and r²SCAN+rVV10, optB88-vdW and RPBE are single points on those structures. optB88-vdW is close kin to rev-vdW-DF2, so their agreement shows little. RPBE has no dispersion, so it binds large fragments too weakly, to the slab and to each other. A star marks what is adsorbed. Energies are electronic, with no zero-point energy unless they say so. PET-MAD ran with D3 dispersion. The slab is Ru64, with its lowest 32 atoms held, in a cell of 1.02 nm² by 22.5 Å, with a dipole correction. Its k-mesh is 2×2 shifted for structures and 3×3 shifted for energies, which are extrapolated from a Gaussian smearing of 0.2 eV. Each energy had a search for lower electronic states. rev-vdW-DF2's also tested for a magnet, and the other methods have spin only where it found one. In a bond or a structure the slab's atoms are marked (s) and the layer's (l), and z is from the slab's highest atom under the layer alone. Atoms count as bonded within 1.22 times the sum of their covalent radii plus 0.1 Å, and hollows of different stacking aren't told apart. Wavenumbers are with the slab held still, so by the reduced mass the stretch of a bond to one of its atoms is too low, by up to about half where that atom is much the lighter. The layer is held still too, so the stretch of a heavy atom's bond to one of its light atoms can be several times too low. The layer's copies are spectators, and whatever the equation names is added to them. Every structure has that same count, which stay whole on the slab but are arranged anew, and its energy is taken against the layer alone, as its own search arranged it, which needn't be the lowest way. What is added can squeeze the spectators into the rest of a small cell, which can cost more than on a wide face at this coverage. Only a metal atom that is added, bare or in a complex, may bond to spectators, and not if one of its ligands is their like. Any other bond to one counts as another species, and so as another step. Whether such a layer would form, or last at a process's temperature, isn't tested here. Each reactant and product is at its lowest found, in a cell of its own with the whole layer.", "the_layer_alone_in_rev-vdW-DF2": {"copies_by_their_bonds": {"I to 3 Ru": 6}}, "search": "The learned potential PET-MAD began 18 scans and 40 guesses with the bonds half made, tried tops in 96 further arrangements of the spectators, and refined the lowest. DFT tried 3 of its lowest paths, and a lower one may exist. Moves between sites, of the spectators too, are taken to be faster than the step.", "known_errors": ["Against 15 barriers of small molecules on Ru, Rh, Ir and NiAl, derived from measurements (three are those of functionals that match molecular beams, one of them RPBE), the mean absolute error was 0.41 eV (46% of the mean size) in rev-vdW-DF2, 0.50 (55%) in r²SCAN+rVV10, 0.35 (39%) in optB88-vdW and 0.16 (18%) in RPBE. On average rev-vdW-DF2 put the 7 from the gas 0.56 eV (77%) too low, the 5 splittings on the surface 0.29 eV (31%) too low and the 3 recombinations 0.28 eV (22%) too high. In rev-vdW-DF2, 29 differences between them of over 0.2 eV (0.87 on average) were 58% off, and 86% had the right sign. So rev-vdW-DF2 missed our pass mark (0.2 eV and 25%, with differences under 50% off and 85% right in sign). RPBE met it. Trends between faces are barely tested. No measured case had a halogen, a precursor or a large ligand, or was on Mo or a silicide.", "That check is of clean faces. Among spectators only two values were checked, water's binding among O on Ru and CO's barrier to burning among O on Rh (with 0.44 of a layer, against the measured 0.5), and the mean absolute error was 0.18 eV (20% of the mean size) in rev-vdW-DF2, 0.33 (37%) in r²SCAN+rVV10, 0.18 (21%) in optB88-vdW and 0.27 (30%) in RPBE. These are too few for a pass.", "A lower arrangement may exist. A fragment that is no step's reactant has seldom had such a start.", "Of 161 random states and tops on covered faces, a search twice as long from another seed found one lower by over 0.1 eV for 29 (18%), by 1.12 eV at most, and only a higher one for 25. It found one for 1 of the 2 that had none.", "In 14 random cases with no spin in the narrower cells, VASP's r²SCAN+rVV10 gave the saddles' heights over their two ends within 0.008 eV of this program's on average (1.0% of their mean size), and 0.04 eV at worst."], "outcome": "The top is a saddle that was converged on DFT's forces, with a negative curvature along its mode. DFT relaxations from its two sides gave the structures before and after it. Those could stop at 0.05 eV/Å, so either may be a shelf and no true minimum.", "top_above_the_reactants_eV": {"covered": {"rev-vdW-DF2": 1.25, "r²SCAN+rVV10": 1.31, "optB88-vdW": 1.31, "RPBE": 1.37, "range": "0.12 eV, 9% of their mean size (0.06 eV without RPBE)"}, "clean": {"rev-vdW-DF2": 0.91, "r²SCAN+rVV10": 0.96, "optB88-vdW": 0.94, "RPBE": 0.95}}, "top_above_the_products_eV": {"covered": {"rev-vdW-DF2": 1.47, "r²SCAN+rVV10": 1.6, "optB88-vdW": 1.48, "RPBE": 1.41, "range": "0.19 eV, 13% of their mean size (0.13 eV without RPBE)"}, "clean": {"rev-vdW-DF2": 1.64, "r²SCAN+rVV10": 1.77, "optB88-vdW": 1.64, "RPBE": 1.62}}, "reaction_energy_eV": {"covered": {"rev-vdW-DF2": -0.22, "r²SCAN+rVV10": -0.29, "optB88-vdW": -0.17, "RPBE": -0.04, "range": "0.25 eV, 139% of their mean size (0.12 eV without RPBE)", "signs": "agree"}, "clean": {"rev-vdW-DF2": -0.73, "r²SCAN+rVV10": -0.81, "optB88-vdW": -0.7, "RPBE": -0.67}}, "rise_of_the_top_from_the_clean_face_eV": {"rev-vdW-DF2": 0.72, "r²SCAN+rVV10": 0.78, "optB88-vdW": 0.7, "RPBE": 0.76, "range": "0.08 eV, 11% of their mean size (0.08 eV without RPBE)", "signs": "agree"}, "rates": {"about": "By transition-state theory, at kT/h over the highest in free energy of the top and the two sides, with no tunnelling, diffusion or count of equivalent paths. Where two fragments meet, a constant is per site, and is to be multiplied by both coverages. The adsorbate's atoms vibrate harmonically on a rigid slab, with imaginary modes and those under 50 cm⁻¹ raised to that, which understates the entropy of what is loosely bound. They leave out the layer's own vibrations and the entropy of its arrangements.", "°C": [200, 300, 400], "forward": {"rev-vdW-DF2_zero_point_change_to_the_top_eV": -0.16, "rev-vdW-DF2_prefactor_over_the_top_at_300_°C_per_s": "1.4e+12", "log10_rate_constant_per_s": {"rev-vdW-DF2": [0.6, 2.6, 4.0], "r²SCAN+rVV10": [-0.1, 2.1, 3.6], "optB88-vdW": [-0.1, 2.1, 3.6], "RPBE": [-0.8, 1.5, 3.1], "range": [1.4, 1.1, 0.9], "range_without_RPBE": [0.7, 0.5, 0.4]}}, "backward": {"rev-vdW-DF2_zero_point_change_to_the_top_eV": -0.09, "rev-vdW-DF2_prefactor_over_the_top_at_300_°C_per_s": "2.3e+13", "log10_rate_constant_per_s": {"rev-vdW-DF2": [-1.4, 1.2, 3.1], "r²SCAN+rVV10": [-2.9, 0.1, 2.1], "optB88-vdW": [-1.6, 1.1, 3.0], "RPBE": [-0.8, 1.7, 3.5], "range": [2.1, 1.6, 1.4], "range_without_RPBE": [1.5, 1.1, 1.0]}}}, "in_rev-vdW-DF2": {"apart": {"OH*": "O to 1 Ru", "H*": "H to 3 Ru", "O*": "O to 3 Ru"}, "along_the_path": {"before": {"eV_against_the_top_on_the_structures_mesh": -1.13, "parting_O1–H2_Å": 0.98, "bonded": "O to 2 Ru"}, "top": {"eV_against_the_top_on_the_structures_mesh": 0.0, "parting_O1–H2_Å": 1.3, "bonded": "O to 3 Ru; H to 1 Ru"}, "after": {"eV_against_the_top_on_the_structures_mesh": -1.34, "parting_O1–H2_Å": 2.69, "bonded": "O to 3 Ru; H to 3 Ru"}}, "at_the_top": {"bonds_to_the_slab_Å": {"O1–Ru(s)": [2.04, 2.1, 2.28], "H2–Ru(s)": [1.97]}, "bader_charge_e": -0.68, "bader_charges_e": {"O1": -0.88, "H2": 0.2}, "work_function_eV": {"the_layer_alone": 4.43, "with_it": 4.62}, "wavenumbers_cm-1": "1394i 213 309 458 503 1127", "to_the_nearest_spectators_Å": ["H2–I(l) 3.28", "O1–I(l) 3.34", "O1–I(l) 3.49"], "structure_Å": "O1 0.00 0.00 1.42; H2 1.08 0.72 1.29; Ru(s) -1.56 -0.97 0.06; Ru(s) 1.21 -1.01 0.02; Ru(s) -0.20 1.42 -0.04; I(l) 3.91 2.10 2.22; I(l) -3.21 -0.34 2.27; I(l) 2.85 -1.85 2.24"}}, "run_times": ["a search for a fragment's layers with the learned potential PET-MAD (74 atoms): 681 s on 16 vCPUs (AMD EPYC).", "anneals by molecular dynamics, and relaxations with a learned potential, and not DFT (70 atoms): 118 s on one shared H100.", "relaxations with a learned potential, and not DFT (70 atoms): 1 s on one shared H100.", "rev-vdW-DF2 relaxation of a slab in our DFT code, 4 runs (70 atoms): 32 to 42 s each on 16 vCPUs (AMD EPYC).", "rev-vdW-DF2 single point on a slab in our DFT code, with a search for lower electronic states, 3 runs (70 to 72 atoms): 19 to 322 s each on 16 vCPUs (AMD EPYC).", "a search for a fragment's poses with the learned potential PET-MAD (66 atoms): 71 s on 16 vCPUs (AMD EPYC).", "a search for a step's saddles with the learned potential PET-MAD, 2 runs (66 to 72 atoms): 561 to 1,361 s each on 16 vCPUs (AMD EPYC, Intel Xeon).", "a search for a fragment's poses among spectators with the learned potential PET-MAD (72 atoms): 265 s on 16 vCPUs (Intel Xeon).", "rev-vdW-DF2 search for a saddle and its ends in our DFT code, with the learned potential PET-MAD choosing the steps (72 atoms): 1,042 s on 16 vCPUs (Intel Xeon).", "r²SCAN+rVV10 single point on a slab in our DFT code, with a search for lower electronic states, 2 runs (70 to 72 atoms): 115 to 130 s each on 16 vCPUs (AMD EPYC).", "optB88-vdW single point on a slab in our DFT code, with a search for lower electronic states, 2 runs (70 to 72 atoms): 55 to 66 s each on 16 vCPUs (AMD EPYC).", "RPBE single point on a slab in our DFT code, with a search for lower electronic states, 2 runs (70 to 72 atoms): 40 to 43 s each on 16 vCPUs (AMD EPYC).", "rev-vdW-DF2 force constants of an adsorbate by finite differences in our DFT code (72 atoms): 264 s on 16 vCPUs (Intel Xeon)."]}